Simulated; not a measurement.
{"formula": "BaLaBi2S6", "space_group": "P2_1/c", "property": "surface energy and band edges", "of": {"face": "(0 1 0)", "terminations": ["S, with S at 0.39 Å, S at 0.75 Å, Bi at 0.87 Å and S at 1.81 Å beneath it as cut", "S, with Bi at 0.88 Å and S at 1.81 Å beneath it as cut"]}, "method": {"name": "r²SCAN+rVV10 on a slab", "program": "dft"}, "notes": ["The cut isn't flat, but goes round some atoms.", "The slab's two sides differ, so its energy and stress are their means, and any pair of numbers is in the order of the terminations.", "The slab is bare and stoichiometric. A learned potential (PET-OMat) chose its cut.", "The values leave out spin–orbit coupling.", "The remaining notes are on the crystal's structure and ground state.", "Without spin–orbit coupling, the gap in r²SCAN+rVV10 of a compound of Pb, Bi or Po can be far wider than the real one, as it is in PbTe and Bi₂Te₃.", "With spin–orbit coupling a gap in r²SCAN+rVV10 is usually too narrow, so it needn't be nearer the real one than the gap without."], "caution": "Some of these results are doubtful; see the notes after them.", "structure": {"cell": {"a": 4.195, "b": 14.813, "c": 16.474, "beta": 92.64}, "sites": [["Ba", "4e", 0.2454, 0.2116, 0.3301], ["La", "4e", 0.2045, 0.1265, 0.5938], ["Bi", "4e", 0.2387, 0.6265, 0.47], ["Bi", "4e", 0.2597, 0.5207, 0.7003], ["S", "4e", 0.1811, 0.5383, 0.2029], ["S", "4e", 0.205, 0.084, 0.9104], ["S", "4e", 0.2504, 0.1689, 0.1311], ["S", "4e", 0.266, 0.7086, 0.0201], ["S", "4e", 0.2759, 0.6731, 0.7812], ["S", "4e", 0.3411, 0.0123, 0.4495]], "relaxed_in": "r²SCAN+rVV10", "starting_structure": "a calculated one from the Materials Project", "slab": {"atoms": 80, "thickness_A": 29.6, "surface_cell": {"a": 4.2, "b": 16.47, "gamma": 87.4}}}, "values": {"mean_surface_energy_J_per_m2": null, "ionisation_energy_eV": null, "electron_affinity_eV": null}, "ground_state": {"method": "r²SCAN+rVV10", "program": "dft", "energy_above_hull_meV_per_atom": 0, "magnetic_order": "none"}, "notes_on_the_results": {"notes": ["As cut, the slab has an electric field inside, from a polar cut or from charge that passes between its sides, and it wasn't relaxed. Another termination of this face needn't have one. Such a field tilts a slab's levels, and makes its energy depend on its thickness. So its figures are unreliable, and none is given as a value.", "The cut breaks 7.2 Ba–S (3.16 to 3.58 Å), 4.3 La–S (2.91 to 3.13 Å) and 2.9 Bi–S (3.03 Å) bonds per nm², besides 2.9 Bi–S (3.27 Å) contacts, for the two new faces together.", "The remaining notes are on the crystal's structure and ground state.", "The ground state's band edges weren't searched for again with spin–orbit coupling, so its gap with that may be too wide."], "on_the_method": {"known_error": "None applies, since it gives no value."}}, "run_times": {"this_property": ["The learned potential PET-OMat, first guess at the structure, which DFT may not use (40 atoms): 14 s on 4 vCPUs (AMD EPYC).", "The learned potential PET-OMat, screening and relaxations of candidate slabs, 3 runs (at most 128 atoms): from 61 s (1 face) to 5.9 min (11 faces) on 16 vCPUs (AMD EPYC), summing to 8.5 min.", "r²SCAN+rVV10 single point, 20 runs: from 11 s (40 atoms, 4 k-points, cell with vacuum) to 7.6 min (80 atoms, 52 k-points, cell with vacuum) on 16 vCPUs, summing to 33 min.", "r²SCAN+rVV10 relaxation in a fixed cell, 10 runs (cell with vacuum): from 50 s (40 atoms, 6 k-points, 8 steps) to 4.6 min (80 atoms, 27 k-points, 7 steps) on 16 vCPUs, summing to 22 min.", "r²SCAN+rVV10 single point with band energies, 4 runs: from 12 s (40 atoms, 24 k-points, bands at 1 k-point) to 4.8 min (80 atoms, 14 k-points, bands at 26 k-points, cell with vacuum) on 16 vCPUs (Intel Xeon), summing to 12 min.", "HSE06 single point with band energies (40 atoms, 6 k-points, bands at 4 k-points): 38 s on 32 vCPUs (Intel Xeon).", "HSE06 single point, 4 runs (40 atoms, cell with vacuum): from 2.0 min (4 k-points) to 3.6 min (10 k-points) on 16 vCPUs (Intel Xeon), summing to 11 min.", "Together these used 23 vCPU-hours.", "These runs were for 5 cuts of its faces together."]}}